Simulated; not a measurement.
{"formula": "TiMn2", "space_group": "P6_3/mmc", "property": "relaxed structure and ground state", "method": {"name": "SCAN", "program": "VASP 6.6.1", "in_general": "The crystal is relaxed with density functional theory in VASP, a plane-wave PAW code, using SCAN, a meta-GGA functional, with spin. DFT starts from a learned potential's guess (PET-MAD or PET-OMat) where that lies near the starting structure, and from the starting structure too where the guess goes far. A few collinear magnetic orders are tried wherever a moment survives, and the relaxation keeps the starting symmetry unless such an order lowers it. All this is at 0 K, for perfectly ordered crystals, without zero-point energy, spin–orbit coupling, a Hubbard U or long-range dispersion forces. VASP gives the energies, forces and stresses, and our own optimiser moves the atoms and the cell, with the stress corrected for the finite cutoff."}, "values": {"volume_Å3_per_atom": 13.71, "density_g_per_cm3": 6.37, "formation_energy_eV_per_atom": -0.148, "band_gap_eV": 0.0, "magnetic_order": "antiferromagnetic", "net_spin_moment_μB_per_formula_unit": 0.0, "largest_atomic_spin_moment_μB": 2.6}, "structure": {"cell": {"a": 4.932, "c": 7.809}, "sites": [["Ti", "4f", "1/3", "2/3", 0.0691], ["Mn", "2a", 0, 0, 0], ["Mn", "6h", 0.8274, 0.6548, 0.25]], "relaxed_in": "SCAN", "starting_structure": "a measured one from the Crystallography Open Database", "before_relaxation": {"space_group": "P6_3/mmc", "cell": {"a": 4.833, "c": 7.938}, "sites": [["Ti", "4f", "1/3", "2/3", 0.064], ["Mn", "2a", 0, 0, 0], ["Mn", "6h", 0.8279, 0.6558, 0.25]]}}, "measured": ["Measured at an unlisted temperature: a = 4.833 Å and c = 7.938 Å (Portugaliae physica 17, 173, 1986; COD 1523418). The relaxed volume is 2.5% larger. In the measured cell, the relaxed fractional coordinates put every atom within 0.04 Å of its measured place."], "notes_on_the_results": {"notes": ["Relaxed TiMn₂: space group P6_3/mmc, 12 atoms in the primitive cell, 13.71 Å³ per atom, 6.37 g/cm³", "Neighbours: Ti has 4 Ti (1 at 2.82 and 3 at 3.05 Å) and 12 Mn (9 at 2.84 and 3 at 2.90 Å). Mn1 has 6 Mn at 2.45 Å and 6 Ti at 2.90 Å [icosahedron]. Mn2 has 6 Mn (2 at 2.38, 2 at 2.45 and 2 at 2.55 Å) and 6 Ti at 2.84 Å [icosahedron].", "Formation energy: −0.148 eV per atom, from ω-Ti (space group P6/mmm, ferrimagnetic in SCAN, unlike the real metal; SCAN puts this form 27 meV per atom lower than hcp Ti) and antiferromagnetic δ-Mn (space group Im-3m, not its usual form).", "Magnetism: antiferromagnetic, with no net moment. Spins are opposed in 2/3 of the Mn2–Mn2 pairs at 2.38 Å and in all of the Mn1–Mn2 pairs at 2.45 Å. The moments within atomic spheres, whose radii are about 0.4 of each atom's shortest bond and so grow with it, are Ti ±0.43; Mn1 ±2.59; Mn2 ±2.60 and ±2.52 μB.", "This is the lowest state found from 32 collinear starts (nine more did not converge). On one structure close to the final one, rougher runs with fewer k-points give the states these energies in meV per Mn, by the share of pairs that are opposed: this order (2/3 of Mn2–Mn2 at 2.38 Å and all of Mn1–Mn2 at 2.45 Å), −47; none of Mn2–Mn2 at 2.38 Å and all of Mn1–Mn2 at 2.45 Å, 0; 2/3 of Mn2–Mn2 at 2.38 Å and 1/3 of Mn1–Mn2 at 2.45 Å, +55. With each relaxed and with the full k-points, this state lies 128 meV per Mn below parallel spins. The list leaves out further states, from +148 up.", "This order strains the crystal by up to 1.6% and shifts atoms by up to 0.08 Å, which is averaged out in the structure above.", "In the relaxed state with parallel spins, an ion's moment is under half of its size here, so that difference isn't a coupling of the spins, and isn't counted as one.", "Band gap (SCAN): none, so it is a metal. The density of states at the Fermi level, averaged over about 0.1 eV, is 0.63 per eV per atom."]}, "run_times": {"this_calculation": ["The learned potential PET-OMat, first guess at the structure, which DFT may not use (12 atoms): 8 s on 4 vCPUs (Intel Xeon).", "VASP, SCAN single point, 13 runs (12 atoms, light settings): from 11 min (48 k-points, spin-polarised) to 5.1 h (192 k-points, spin-polarised) on 4 vCPUs, summing to 18 h.", "VASP, SCAN single point, 25 runs (spin-polarised): from 10 min (12 atoms, 196 k-points, light settings) to 4.0 h (24 atoms, 96 k-points, light settings) on 16 vCPUs, summing to 18 h.", "The learned potential PET-OMat, finite-difference Hessian to precondition DFT's relaxation, 10 runs: from 7 s to 12 s (both of those: 12 atoms) on 4 vCPUs, summing to 1.8 min.", "VASP, SCAN relaxation, 8 runs (12 atoms, spin-polarised): from 38 min (405 k-points, 3 steps) to 3.0 h (196 k-points, 7 steps) on 16 vCPUs, summing to 11 h.", "VASP, SCAN relaxation, 2 runs (24 atoms, spin-polarised): 2.0 h (60 k-points, 7 steps) and 5.8 h (72 k-points, 8 steps) on 32 vCPUs (Intel Xeon).", "VASP, SCAN single point, with its SCF unconverged, 3 runs (12 atoms, 196 k-points, spin-polarised, light settings): 5.2 to 5.5 h each on 4 vCPUs (AMD EPYC), summing to 16 h.", "VASP, SCAN single point, with its SCF unconverged, 8 runs (12 atoms, 196 k-points, spin-polarised, light settings): 2.2 to 4.1 h each on 16 vCPUs, summing to 24 h.", "VASP, check of an input that wasn't run, unfinished, 2 runs: 1 to 2 s each on 4 vCPUs.", "VASP, check of an input that wasn't run, unfinished, 4 runs: 2 to 3 s each on 16 vCPUs, summing to 9 s.", "VASP, SCAN single point, unfinished, 4 runs (24 atoms, 96 k-points, spin-polarised, light settings): 6.0 h each on 16 vCPUs, summing to 24 h.", "VASP, SCAN single point, unfinished (12 atoms, 196 k-points, spin-polarised, light settings): 6.0 h on 4 vCPUs (AMD EPYC).", "VASP, SCAN single point with band energies (24 atoms, 144 k-points, bands at 87 k-points, spin-polarised): 2.1 h on 32 vCPUs (AMD EPYC).", "Together these used 1701 vCPU-hours."]}}